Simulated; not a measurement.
{"material": "amorphous SiO₂/largely crystalline HfO₂ with an oxide layer of 50% Mg and 50% Sm", "family": "dipole layers between amorphous silica and largely crystalline hafnia", "design": {"dopant": "Mg", "codopant": "Sm", "share": 50}, "added_cations_1e14_per_cm2": {"Mg": 3.63, "Sm": 3.63}, "method": "Learned potentials made this structure. NEP89 quenched the two films, and PET-MAD relaxed them, and then, with every mass set to 25 u, melted the middle of the stack at 5000 K, held it at 3200 K for 4.5 ps, cooled it to 1400 K in 9 ps and then to 100 K, and relaxed it. r²SCAN in our DFT code at 500 eV (PAW, Γ point, dipole correction) then relaxed it for up to 12 steps, towards 0.12 eV/Å. Atoms tagged 0 stayed where the potentials put them, and those tagged 2 moved as one body. The undoped stacks' and crystalline oxides' values were calculated beforehand in our DFT code, with the same PAW files. A threshold shift is the vacuum step of a blank, which is the same stack with a layer of HfO₂, less this stack's. The learned potential is poor for open 4f shells, so it melted Y in place of Sm, and only the DFT relaxation tells the two apart. There Sm is trivalent, with its 4f electrons held in the core, so their levels are left out of the gap.", "check_against_measurements": "This method missed its check: for six elements, differences between mean shifts were 0.32 V off, where 0.25 was allowed and predicting no change gives 0.44. That supports a large change's direction, and not its size. The other quantities are unchecked. No measured shift was compared for Sm.", "limits": "There is no silicon channel, gate metal or fixed charge, and the layer was put at the interface by hand. The potentials have no explicit long-range electrostatics. PET-MAD's energies favour large dipoles more than r²SCAN's do, so it probably exaggerates differences between layers. The slab's free faces can set its gap. The melt's height is fixed by an assumed volume for each oxide, which the added thickness mostly repeats.", "note": "This is one small glass. Its step scatters from glass to glass by 0.6 to 1.2 V, depending on the layer, so only the mean of many is a prediction. A state's shares are as our DFT code divides it among the atoms, and another division would give other shares.", "caution": "Some of these results are doubtful; see the notes after them.", "zero_of_the_shifts": "The blank only adds HfO₂ to HfO₂, which should shift nothing, yet its vacuum step lies 0.26 ± 0.05 V from that of the stack with no layer, for an unknown cause. So the zero of these shifts is unsure by about that much, and those from the blank were mostly more negative than the measured ones.", "threshold_shift_of_all_cells_V": {"mean": -0.436, "standard_error": 0.072, "cells": 128, "mean_from_the_stack_with_no_layer": -0.172}, "r2SCAN": {"vacuum_step_hafnia_less_silica_eV": 0.198, "slab_gap_eV": 3.773, "highest_filled_state_shares": {"O": 0.95, "Si": 0.0, "Hf": 0.05, "Mg": 0.0, "Sm": 0.0}, "lowest_empty_state_shares": {"O": 0.68, "Si": 0.21, "Hf": 0.01, "Mg": 0.07, "Sm": 0.03}, "threshold_shift_V": -1.791, "largest_force_left_eV_per_angstrom": 0.16, "dopants": {"Mg": {"effective_coordination_number": 3.79, "oxygen_bond_angstrom": 1.994, "share_of_its_oxygens_on_Si": 0.5, "share_of_its_oxygens_on_Hf": 0.58}, "Sm": {"effective_coordination_number": 6.1, "oxygen_bond_angstrom": 2.38, "share_of_its_oxygens_on_Si": 0.37, "share_of_its_oxygens_on_Hf": 0.68}}, "Si_O_Si_bridges": 43, "oxygens_on_one_Si": 10, "O_O_bonds": 0}, "structure_from_the_learned_potentials": {"cell_angstrom": [10.5, 10.5, 29.0], "elements": "O O O Si O O Si O O Si Si Si O O Si Si O Si O Si O Si Si Si O O Si O Si O O O Si Si O O Si O O Si O O Si O O O O O O O O O O Si O Si Si O O Si O O O O O O O O Si O O O O O O O Hf Hf Hf Hf Hf Hf O Hf O Hf O O O O Hf O Hf O O O Hf O O Hf O O O O O O Hf Hf O O O O Hf Hf O O O O O O O O O O Hf O O O O O Hf Hf Hf Hf O Hf O Hf O O O O O Hf O Mg O O O Mg O Sm Sm Mg O Sm O O Mg O O Sm", "tags": "100100001000001110111101111100100010100001000010111100110001100001110101211222212111111212221122221122111111212121212111212221212211222212121221111111111111111111", "positions_angstrom": [[3.518, 10.38, 15.105], [1.394, 6.51, 7.676], [8.62, 4.161, 5.419], [0.511, 6.679, 11.289], [8.257, 10.079, 8.958], [5.277, 7.773, 5.891], [3.845, 8.242, 6.458], [9.301, 0.424, 6.857], [5.096, 8.409, 10.396], [4.896, 7.31, 9.169], [1.675, 0.043, 9.044], [8.517, 4.153, 8.547], [9.757, 8.275, 7.59], [2.667, 0.768, 8.007], [8.165, 10.066, 10.619], [6.009, 1.455, 11.572], [4.394, 1.313, 11.998], [6.628, 7.547, 6.744], [4.307, 5.998, 9.914], [4.871, 9.55, 14.735], [3.701, 2.302, 9.811], [7.171, 6.169, 13.244], [4.367, 3.67, 6.462], [5.112, 8.062, 12.005], [8.448, 8.629, 11.352], [10.071, 5.495, 11.812], [8.912, 4.423, 11.609], [8.526, 7.056, 13.625], [2.022, 5.938, 6.294], [6.277, 7.185, 8.311], [6.681, 0.041, 11.112], [3.202, 4.806, 6.327], [3.911, 0.792, 6.997], [8.727, 9.536, 7.508], [6.224, 2.366, 10.176], [3.847, 7.892, 8.062], [9.204, 8.34, 12.779], [3.892, 2.138, 6.039], [4.679, 3.568, 8.051], [0.535, 7.675, 8.397], [0.061, 2.708, 6.588], [6.732, 2.075, 12.851], [7.195, 4.681, 6.089], [7.486, 8.92, 6.677], [1.434, 8.998, 8.64], [0.747, 5.16, 5.577], [7.67, 4.788, 12.554], [3.81, 9.864, 6.216], [0.025, 7.15, 9.823], [9.223, 0.56, 11.332], [6.399, 7.1, 12.196], [1.785, 2.376, 11.807], [7.202, 4.192, 7.627], [10.064, 4.243, 6.238], [3.979, 4.49, 12.121], [3.541, 5.813, 11.381], [5.148, 2.332, 8.979], [7.341, 6.294, 6.028], [0.371, 0.977, 8.843], [3.046, 1.641, 11.109], [2.189, 0.279, 10.555], [2.702, 7.331, 5.704], [9.688, 4.899, 7.69], [8.979, 2.593, 8.663], [5.714, 4.137, 5.611], [0.231, 7.886, 12.367], [1.941, 5.982, 11.138], [8.389, 4.589, 10.073], [9.943, 1.676, 7.712], [3.816, 7.152, 12.29], [5.21, 1.019, 7.993], [5.119, 9.218, 13.149], [9.986, 0.823, 23.581], [3.087, 10.085, 19.954], [10.041, 9.882, 19.864], [1.236, 3.216, 21.565], [2.989, 4.634, 22.046], [1.236, 1.971, 23.153], [8.242, 7.216, 23.156], [10.018, 2.118, 16.72], [6.488, 4.635, 22.046], [8.171, 4.352, 18.738], [5.631, 2.622, 15.622], [6.292, 1.425, 16.848], [2.772, 4.765, 19.652], [2.059, 4.571, 15.855], [6.276, 4.906, 17.48], [8.248, 8.465, 21.574], [4.198, 6.439, 18.053], [1.238, 5.744, 21.766], [9.989, 9.88, 22.059], [1.24, 8.466, 21.573], [9.328, 8.007, 18.871], [10.235, 1.728, 18.857], [9.992, 8.512, 23.536], [2.988, 8.514, 23.529], [8.238, 1.969, 23.151], [2.986, 3.266, 23.521], [4.83, 0.238, 17.758], [5.532, 6.366, 16.269], [9.987, 3.265, 23.526], [4.737, 0.496, 21.762], [0.538, 4.928, 14.677], [8.071, 9.776, 18.174], [1.329, 6.12, 17.001], [1.098, 0.66, 16.946], [4.88, 4.641, 18.937], [1.334, 0.107, 18.911], [4.739, 5.748, 21.758], [8.357, 1.143, 15.931], [6.485, 3.265, 23.517], [9.83, 8.135, 16.972], [2.986, 9.882, 22.055], [2.16, 6.937, 18.546], [2.992, 6.071, 23.574], [2.412, 1.805, 19.358], [8.24, 0.492, 21.767], [9.933, 4.308, 19.821], [7.349, 7.254, 16.118], [0.449, 7.141, 19.46], [2.987, 0.826, 23.577], [0.104, 1.961, 14.7], [1.235, 0.494, 21.768], [4.735, 3.222, 21.563], [6.487, 9.883, 22.055], [6.421, 0.368, 20.034], [6.489, 6.072, 23.574], [1.284, 3.375, 17.293], [8.243, 3.216, 21.565], [8.24, 5.745, 21.762], [8.326, 0.72, 19.488], [4.499, 1.027, 19.58], [4.736, 1.972, 23.147], [4.741, 7.218, 23.153], [9.988, 6.07, 23.579], [9.989, 4.631, 22.051], [8.533, 6.261, 18.386], [1.239, 7.217, 23.157], [6.546, 4.659, 19.977], [6.49, 8.514, 23.526], [2.147, 8.83, 17.987], [4.739, 8.47, 21.57], [6.485, 0.825, 23.575], [1.206, 3.399, 19.355], [6.205, 10.288, 15.355], [0.936, 3.353, 13.406], [7.665, 2.231, 18.308], [4.9, 2.716, 18.506], [9.152, 3.999, 16.921], [0.104, 1.783, 10.885], [6.205, 5.612, 14.398], [8.704, 1.318, 13.588], [8.172, 9.24, 15.982], [3.626, 9.432, 16.941], [4.668, 8.217, 15.704], [4.758, 3.724, 14.023], [9.615, 3.042, 12.107], [3.936, 5.202, 15.539], [2.071, 1.204, 15.265], [2.636, 3.007, 14.598], [9.071, 9.578, 13.825], [9.542, 6.075, 16.175]]}, "structure_after_r2SCAN": {"cell_angstrom": [10.5, 10.5, 29.0], "elements": "O O O Si O O Si O O Si Si Si O O Si Si O Si O Si O Si Si Si O O Si O Si O O O Si Si O O Si O O Si O O Si O O O O O O O O O O Si O Si Si O O Si O O O O O O O O Si O O O O O O O Hf Hf Hf Hf Hf Hf O Hf O Hf O O O O Hf O Hf O O O Hf O O Hf O O O O O O Hf Hf O O O O Hf Hf O O O O O O O O O O Hf O O O O O Hf Hf Hf Hf O Hf O Hf O O O O O Hf O Mg O O O Mg O Sm Sm Mg O Sm O O Mg O O Sm", "tags": "100100001000001110111101111100100010100001000010111100110001100001110101211222212111111212221122221122111111212121212111212221212211222212121221111111111111111111", "positions_angstrom": [[3.991, 10.383, 15.042], [1.394, 6.51, 7.676], [8.62, 4.161, 5.419], [0.619, 6.675, 11.267], [8.257, 10.079, 8.958], [5.277, 7.773, 5.891], [3.845, 8.242, 6.458], [9.301, 0.424, 6.857], [5.048, 8.438, 10.349], [4.896, 7.31, 9.169], [1.675, 0.043, 9.044], [8.517, 4.153, 8.547], [9.757, 8.275, 7.59], [2.667, 0.768, 8.007], [8.22, 10.104, 10.602], [6.035, 1.392, 11.46], [4.445, 1.178, 11.903], [6.628, 7.547, 6.744], [4.373, 5.971, 9.888], [5.356, 9.628, 14.603], [3.714, 2.298, 9.802], [7.316, 6.27, 13.068], [4.367, 3.67, 6.462], [5.247, 8.013, 11.919], [8.615, 8.68, 11.281], [10.159, 5.518, 11.793], [9.02, 4.424, 11.603], [8.641, 7.159, 13.462], [2.022, 5.938, 6.294], [6.277, 7.185, 8.311], [6.703, -0.02, 11.051], [3.202, 4.806, 6.327], [3.911, 0.792, 6.997], [8.727, 9.536, 7.508], [6.269, 2.336, 10.105], [3.847, 7.892, 8.062], [9.389, 8.433, 12.696], [3.892, 2.138, 6.039], [4.679, 3.568, 8.051], [0.535, 7.675, 8.397], [0.061, 2.708, 6.588], [6.718, 2.133, 12.674], [7.195, 4.681, 6.089], [7.486, 8.92, 6.677], [1.434, 8.998, 8.64], [0.747, 5.16, 5.577], [7.786, 4.8, 12.564], [3.81, 9.864, 6.216], [0.069, 7.111, 9.811], [9.201, 0.648, 11.3], [6.568, 7.07, 11.893], [1.853, 2.331, 11.776], [7.202, 4.192, 7.627], [10.064, 4.243, 6.238], [4.069, 4.424, 12.061], [3.642, 5.77, 11.368], [5.148, 2.332, 8.979], [7.341, 6.294, 6.028], [0.371, 0.977, 8.843], [3.092, 1.58, 11.082], [2.225, 0.234, 10.539], [2.702, 7.331, 5.704], [9.688, 4.899, 7.69], [8.979, 2.593, 8.663], [5.714, 4.137, 5.611], [0.404, 7.923, 12.302], [2.051, 5.996, 11.11], [8.445, 4.592, 10.077], [9.943, 1.676, 7.712], [3.994, 7.074, 12.299], [5.21, 1.019, 7.993], [5.379, 9.156, 13.042], [10.584, 0.686, 23.389], [3.72, 9.974, 19.74], [10.634, 9.779, 19.706], [1.834, 3.079, 21.373], [3.587, 4.496, 21.854], [1.834, 1.834, 22.96], [8.84, 7.078, 22.964], [10.536, 2.028, 16.66], [7.086, 4.497, 21.853], [8.795, 4.261, 18.717], [6.778, 2.721, 15.262], [6.839, 1.645, 16.812], [3.349, 4.652, 19.47], [2.506, 4.472, 15.734], [6.742, 4.838, 17.292], [8.846, 8.328, 21.381], [4.748, 6.466, 17.976], [1.836, 5.607, 21.573], [10.587, 9.742, 21.867], [1.838, 8.328, 21.38], [9.831, 7.912, 18.79], [10.81, 1.64, 18.784], [10.59, 8.374, 23.343], [3.586, 8.376, 23.337], [8.835, 1.831, 22.959], [3.584, 3.129, 23.329], [5.494, 0.212, 17.57], [5.959, 6.336, 16.189], [10.585, 3.127, 23.334], [5.335, 0.358, 21.57], [0.995, 4.884, 14.531], [8.552, 9.58, 18.204], [1.863, 6.038, 16.877], [1.607, 0.574, 16.832], [5.434, 4.604, 18.755], [1.898, 0.003, 18.775], [5.337, 5.611, 21.566], [8.813, 1.012, 16.123], [7.083, 3.128, 23.324], [10.286, 8.074, 16.873], [3.584, 9.744, 21.863], [2.674, 6.876, 18.412], [3.59, 5.934, 23.382], [3.03, 1.701, 19.157], [8.838, 0.354, 21.574], [10.568, 4.24, 19.682], [7.838, 7.004, 16.026], [0.98, 7.05, 19.322], [3.585, 0.688, 23.385], [0.425, 1.908, 14.661], [1.833, 0.356, 21.576], [5.333, 3.084, 21.37], [7.085, 9.745, 21.862], [6.989, 0.316, 19.888], [7.087, 5.934, 23.381], [1.786, 3.274, 17.161], [8.841, 3.079, 21.372], [8.838, 5.607, 21.57], [8.894, 0.618, 19.38], [5.082, 0.945, 19.415], [5.334, 1.834, 22.954], [5.338, 7.08, 22.96], [10.586, 5.932, 23.386], [10.587, 4.494, 21.858], [9.031, 6.17, 18.326], [1.837, 7.079, 22.965], [7.088, 4.56, 19.801], [7.088, 8.376, 23.334], [2.668, 8.762, 17.815], [5.336, 8.333, 21.378], [7.083, 0.688, 23.383], [1.81, 3.278, 19.207], [6.71, 10.486, 14.944], [1.196, 3.274, 13.395], [8.207, 2.208, 18.318], [5.49, 2.65, 18.24], [9.662, 3.889, 16.873], [0.127, 1.795, 10.948], [6.272, 5.846, 14.192], [8.577, 1.401, 13.797], [8.466, 9.117, 15.964], [4.199, 9.429, 16.87], [5.359, 8.339, 15.66], [5.208, 3.653, 13.878], [9.708, 3.069, 12.136], [4.409, 5.0, 15.629], [2.465, 1.099, 15.12], [3.05, 2.886, 14.496], [9.321, 9.637, 13.76], [9.982, 5.986, 16.032]]}, "notes_on_the_results": {"known_limit": "Where our DFT code holds a lanthanide's 4f shell in the core, it uses pslibrary's PAW files with an added f projector. That projector was set by agreement with VASP, so a repeat in VASP isn't wholly independent. "}, "run_times": ["melt and quench of 2 cells with the learned potential PET-MAD, 64 runs (162 atoms): 2,073 to 5,385 s each on 4 vCPUs (AMD EPYC, Intel Xeon).", "r²SCAN relaxation in our DFT code, 128 runs (162 atoms): 126 to 837 s each on 16 vCPUs (AMD EPYC, Intel Xeon).", "HSE06 single point in our DFT code, 4 runs (162 atoms): 454 to 574 s each on 16 vCPUs (AMD EPYC)."]}